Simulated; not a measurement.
{"formula": "Cd4Te3S", "space_group": "Pmm2", "property": "point defect", "of": {"defect": "interstitial H"}, "method": {"name": "HSE06 supercell at one k-point, with the atoms held where r²SCAN+rVV10 left them after a search in PBEsol, and corrected for its size", "program": "VASP 6.6.1, with our DFT code for the band gap and the permittivities, and pydefect 0.10.1 for the correction", "known_error": "Hydrogen's levels were 0.09 eV from measured ones on average in eight semiconductors."}, "notes": ["Charges from +1 to −1 were calculated, in a supercell of 48 atoms whose images lie 11.0 Å apart. There, at one mean-value k-point, away from Γ, VASP relaxed eleven defect structures with PBEsol, and then, with r²SCAN+rVV10, the best at each charge that the defect held. A relaxation stops, often at its first step in the second functional, once it is predicted to gain under 4 meV more in the first or 8 meV in the second, and that gain is counted. One that runs out of steps may have up to 50 meV left. The size correction (after Kumagai and Oba) uses a static permittivity of 10.3 to 10.6 by axis.", "Only its likeliest places were calculated, so a lower one may have been missed. Only the nearest neighbours are listed, so longer bonds may be left out.", "The remaining notes are on the crystal's structure and ground state.", "Without spin–orbit coupling, a narrow gap in r²SCAN+rVV10 of a compound of Sb, Te, Hg or Tl can be too wide as well as too narrow.", "With spin–orbit coupling a gap in r²SCAN+rVV10 is usually too narrow, so it needn't be nearer the real one than the gap without."], "caution": "Some of these results are doubtful; see the notes after them.", "structure": {"cell": {"a": 4.493, "b": 9.017, "c": 6.305}, "sites": [["Cd", "1a", 0, 0, 0], ["Cd", "1b", 0, 0.5, 0.0561], ["Cd", "2h", 0.5, 0.2697, 0.4989], ["Te", "1c", 0.5, 0, 0.2673], ["Te", "2g", 0, 0.2628, 0.7653], ["S", "1d", 0.5, 0.5, 0.2623]], "relaxed_in": "r²SCAN+rVV10", "starting_structure": "a calculated one, made by putting other elements into a structure from the Materials Project or the Crystallography Open Database and relaxing it with the learned potential PET-OMat"}, "values": {"host_band_gap_eV": 1.35, "stable_charges": [1, -1], "further_charges_may_be_stable": true, "transition_levels": [{"charges": "+1/-1", "above_valence_band_eV": 1.32, "below_conduction_band_eV": 0.03}]}, "ground_state": {"method": "r²SCAN+rVV10", "program": "our DFT code", "energy_above_hull_meV_per_atom": 21, "magnetic_order": "none"}, "notes_on_the_results": {"notes": ["VASP then ran HSE06 on three of the defect's structures and on the perfect cell, with the atoms held. Those are the states that were stable in r²SCAN or might become so, and the hybrid hasn't tested any other charge. The valence-band top is the perfect cell's highest level, moved by r²SCAN's step from its k-point to the true top, and the gap of 1.3 eV is HSE06's by our DFT code. These values leave out spin–orbit coupling, which narrows the ground state's gap by 0.18 eV.", "As the Fermi level rises through the gap, the defect's charge goes from +1 to −1. (+1/−1) lies 1.32 eV above the valence-band top and 0.03 eV below the conduction-band bottom. It takes more than one electron at once, but there the charge 0 lies 0.02 eV higher by a hydrogen-like estimate, so near that a negative U isn't shown.", "Counting from the valence-band top, the study from r²SCAN+rVV10's energies, in the same gap, has (+1/−1) at 1.11 eV.", "At a charge of +1, it has 1 S at 1.35 Å, and one Cd atom has moved 1.0 Å away from it. At a charge of −1, it has 2 Cd at 1.89 to 2.03 Å.", "The level (+1/−1) lies so near the conduction-band bottom that the charge −1 may not be stable.", "The remaining notes are on the crystal's structure and ground state.", "Another structure of this formula, one from Alexandria in space group Pmn2_1, lies 7 meV per atom below the crystal."]}, "run_times": {"this_property": ["Our DFT code, r²SCAN single point, 2 runs (8 atoms): 12 s (140 k-points) and 21 s (36 k-points) on 4 vCPUs (AMD EPYC).", "Our DFT code, r²SCAN single point with band energies, 4 runs (8 atoms): from 11 s (96 k-points, bands at 4 k-points) to 65 s (96 k-points, bands at 108 k-points) on 4 vCPUs, summing to 2.3 min.", "Our DFT code, HSE06 single point (8 atoms, 72 k-points): 81 s on 16 vCPUs (AMD EPYC).", "Our DFT code, r²SCAN DFPT Γ-point phonons, permittivity and Born charges with their ground state (8 atoms, 96 k-points, 350-point k-mesh for the density and further k-points of its own for the field's response): 9.9 min on 4 vCPUs (Intel Xeon Platinum 8488C).", "pydefect, finite-size charge corrections, 16 runs: 2 to 3 s each on 4 vCPUs (AMD EPYC), summing to 38 s.", "Its runs, timed or not, include those on the perfect crystal, and the semilocal search for the defect's structures."]}}